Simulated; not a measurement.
{"material": "amorphous Ca₀.₇Y₀.₃O₀.₈₄N₀.₂₁ on GaN", "family": "amorphous insulators on GaN and silicon carbide", "design": {"channel": "GaN", "host": "Ca", "guest": "Y", "share": 0.3, "nitrogen": 0.2}, "what": "one cell of amorphous Ca₀.₇Y₀.₃O₀.₈₄N₀.₂₁", "formula": "Ca37Y16N12O43", "method": "Quenched from the melt with the learned potential PET-MAD, which also gave the vibrations, and relaxed with its cell in r²SCAN (our DFT code). The gap with vibrations is from one snapshot, so its difference from the gap at rest is noisy. A gap is at Γ. It passes over one filled level for every 20 anions, and up to as many empty ones that are spread over fewer than ten atoms. The optical permittivity is from r²SCAN in VASP.", "check_against_measurements": {"summary": "Barriers for holes were compared with 18 photoemission values from three groups, mostly of simple oxides on GaN. A change of insulator within one group's values was 0.63 eV off, against 1.03 eV for predicting no change, but among the metal oxides alone it was hardly better than predicting no change. Barriers for electrons failed the same check (1.6 eV off, no better than no change), and oxynitrides, the interface's own dipole and the other properties are unchecked.", "properties": {"barrier for holes": {"bar": "missed, with an error in a change of 0.63 eV, where 0.5 was allowed and predicting no change gives 1.03", "least_change_taken_as_resolved": "0.65 eV"}}, "failed": {"barrier for electrons": "an error in a change of 1.63 eV, against a bar of 0.50 and 1.60 for predicting no change"}}, "known_limit": "Against 12 measured cases on GaN and SiC, ten of this method's conduction edges were within about 0.8 eV, as often high as low. MgO's was about 3 eV too low, and that of an oxide of Al and Ti 1.5 eV too high. So a change in the barrier for electrons between insulators was no better than predicting none.", "caveats": ["By our own rule, a cell is partly crystallised if its cations' strongest Bragg peak is over half a perfect crystal's. Glassy ones have 0.15 to 0.4 of it, and some lie between.", "The hybrid's gaps of these glasses can miss those of real films by about 2 eV either way. Silica's is 9.9 eV against a measured 8.9 (Afanas'ev and Stesmans, 2000), and MgO's barriers on GaN are 2.3 eV for holes and 0.1 for electrons, against a measured 1.2 and 2.8 (Supardan and colleagues, 2019)."], "quench_ps": 13.8, "partly_crystallised": true, "gap_ev": {"r2scan": 1.93, "hse06": 2.633, "dielectric_dependent_pbe0": 3.307, "dielectric_dependent_pbe0_with_vibrations": 2.996}, "cations": {"Ca": {"anions_around": 5.081, "median_bond_angstrom": 2.375}, "Y": {"anions_around": 5.562, "median_bond_angstrom": 2.303}}, "largest_force_left_ev_angstrom": 0.419, "structure_from_learned_potential": {"lattice_angstrom": [[12.119, 0.0, 0.0], [0.0, 12.119, 0.0], [0.0, 0.0, 12.119]], "sites_fractional": [["Ca", 0.3951, 0.9293, 0.0353], ["Ca", 0.9862, 0.1542, 0.5064], ["Ca", 0.2122, 0.5824, 0.7143], ["O", 0.01, 0.7642, 0.0906], ["Ca", 0.2488, 0.3584, 0.832], ["O", 0.9045, 0.8137, 0.5796], ["Ca", 0.637, 0.8552, 0.8812], ["Y", 0.8478, 0.6157, 0.7425], ["N", 0.0352, 0.1349, 0.3265], ["O", 0.5219, 0.9435, 0.1773], ["O", 0.1342, 0.8928, 0.5095], ["Ca", 0.1418, 0.8847, 0.1696], ["O", 0.2609, 0.028, 0.8929], ["O", 0.6617, 0.4364, 0.0884], ["O", 0.1506, 0.3059, 0.1379], ["O", 0.5915, 0.1789, 0.0734], ["Y", 0.9685, 0.368, 0.7262], ["Y", 0.9437, 0.0951, 0.1795], ["Ca", 0.2229, 0.156, 0.3075], ["Ca", 0.876, 0.9494, 0.7165], ["Ca", 0.1817, 0.737, 0.4168], ["Ca", 0.5177, 0.3209, 0.7079], ["O", 0.923, 0.5164, 0.6096], ["N", 0.0943, 0.2401, 0.8667], ["Ca", 0.8516, 0.7956, 0.2001], ["N", 0.3806, 0.0792, 0.4032], ["N", 0.7876, 0.998, 0.8821], ["Ca", 0.083, 0.4773, 0.4957], ["Ca", 0.0332, 0.3887, 0.9935], ["O", 0.5749, 0.8156, 0.7048], ["O", 0.676, 0.4166, 0.3238], ["Y", 0.2021, 0.156, 0.0226], ["N", 0.814, 0.2557, 0.8005], ["O", 0.9584, 0.52, 0.1001], ["Y", 0.5396, 0.4999, 0.2157], ["Ca", 0.6371, 0.6909, 0.3861], ["O", 0.7353, 0.6528, 0.2322], ["Ca", 0.5559, 0.2972, 0.4091], ["O", 0.1868, 0.338, 0.3781], ["Ca", 0.8947, 0.8676, 0.9682], ["Ca", 0.0147, 0.6268, 0.9466], ["O", 0.8933, 0.2949, 0.5647], ["O", 0.5763, 0.1403, 0.7118], ["Y", 0.0395, 0.6174, 0.2268], ["N", 0.401, 0.5048, 0.0836], ["Ca", 0.7438, 0.4155, 0.8981], ["Ca", 0.704, 0.2675, 0.1907], ["O", 0.5548, 0.3754, 0.8757], ["O", 0.3447, 0.2443, 0.7094], ["O", 0.7355, 0.8248, 0.0473], ["O", 0.6799, 0.5852, 0.8086], ["Ca", 0.1441, 0.8828, 0.9128], ["Y", 0.4703, 0.1169, 0.2314], ["O", 0.8277, 0.0502, 0.5548], ["Y", 0.4122, 0.1022, 0.8143], ["O", 0.0411, 0.9856, 0.7784], ["O", 0.4063, 0.6022, 0.7707], ["O", 0.2142, 0.7557, 0.7979], ["N", 0.4907, 0.6696, 0.271], ["O", 0.3633, 0.9775, 0.6776], ["Y", 0.7512, 0.2054, 0.6397], ["Ca", 0.6847, 0.9981, 0.0985], ["Y", 0.0236, 0.3265, 0.2776], ["O", 0.6387, 0.3377, 0.5698], ["Ca", 0.397, 0.8075, 0.7775], ["Ca", 0.2562, 0.2903, 0.553], ["Ca", 0.7189, 0.8161, 0.5842], ["N", 0.6098, 0.8751, 0.4506], ["O", 0.4463, 0.3247, 0.2417], ["O", 0.4844, 0.7529, 0.9645], ["Y", 0.2775, 0.4158, 0.2152], ["O", 0.1567, 0.4059, 0.6562], ["O", 0.9415, 0.7557, 0.8223], ["Ca", 0.6624, 0.1373, 0.8829], ["Ca", 0.5293, 0.5676, 0.9182], ["Ca", 0.076, 0.8009, 0.6677], ["Ca", 0.298, 0.6401, 0.9418], ["O", 0.0556, 0.0241, 0.0476], ["N", 0.8256, 0.9769, 0.2369], ["O", 0.3031, 0.0785, 0.1507], ["Y", 0.3297, 0.6851, 0.1896], ["N", 0.2075, 0.5763, 0.2702], ["O", 0.1672, 0.5165, 0.9023], ["O", 0.3505, 0.2373, 0.9468], ["O", 0.2759, 0.8277, 0.2891], ["O", 0.1571, 0.1397, 0.5777], ["Ca", 0.7179, 0.0184, 0.3856], ["Ca", 0.5332, 0.9835, 0.5979], ["Ca", 0.5912, 0.7547, 0.1275], ["Ca", 0.9298, 0.1311, 0.8934], ["N", 0.9157, 0.4899, 0.8506], ["O", 0.122, 0.6463, 0.5643], ["O", 0.8894, 0.2738, 0.1588], ["O", 0.9986, 0.7603, 0.3375], ["N", 0.9435, 0.49, 0.3439], ["O", 0.6255, 0.1602, 0.3185], ["Ca", 0.9681, 0.9173, 0.4291], ["Ca", 0.5704, 0.6261, 0.6709], ["O", 0.2545, 0.7974, 0.0481], ["Y", 0.4826, 0.3259, 0.0278], ["Ca", 0.7881, 0.438, 0.4923], ["Y", 0.1595, 0.1116, 0.7568], ["Ca", 0.9181, 0.656, 0.4814], ["Ca", 0.4515, 0.878, 0.339], ["Y", 0.2666, 0.0072, 0.5284], ["Y", 0.809, 0.4953, 0.2045], ["O", 0.7209, 0.6328, 0.5466], ["O", 0.5181, 0.9974, 0.9095]]}, "structure_after_r2scan": {"lattice_angstrom": [[12.363, 0.497, 0.92], [0.497, 11.687, -0.284], [0.92, -0.284, 12.051]], "sites_fractional": [["Ca", 0.4213, 0.9428, 0.0624], ["Ca", 0.985, 0.1494, 0.5016], ["Ca", 0.2472, 0.5512, 0.7004], ["O", 0.0056, 0.9072, 0.0808], ["Ca", 0.2399, 0.3211, 0.7847], ["O", 0.8488, 0.7866, 0.5901], ["Ca", 0.6432, 0.8181, 0.8942], ["Y", 0.8528, 0.6336, 0.7113], ["N", 0.0448, 0.0532, 0.3234], ["O", 0.5215, 0.9757, 0.1948], ["O", 0.0622, 0.8961, 0.5455], ["Ca", 0.1347, 0.8802, 0.2124], ["O", 0.3068, 0.9901, 0.8642], ["O", 0.6703, 0.5289, 0.0844], ["O", 0.1404, 0.2944, 0.1414], ["O", 0.5985, 0.2425, 0.145], ["Y", 0.9781, 0.3691, 0.6959], ["Y", 0.9566, 0.0786, 0.1726], ["Ca", 0.2121, 0.1294, 0.2649], ["Ca", 0.8914, 0.9431, 0.6864], ["Ca", 0.1479, 0.7285, 0.4299], ["Ca", 0.4963, 0.3299, 0.7473], ["O", 0.9213, 0.4997, 0.578], ["N", 0.1199, 0.2055, 0.8855], ["Ca", 0.8524, 0.8279, 0.1824], ["N", 0.341, 0.0864, 0.3968], ["N", 0.8014, 0.013, 0.8721], ["Ca", 0.1021, 0.4891, 0.4833], ["Ca", 0.0388, 0.3651, 0.0106], ["O", 0.5368, 0.8782, 0.7614], ["O", 0.6768, 0.4358, 0.3226], ["Y", 0.2425, 0.1636, 0.0056], ["N", 0.8529, 0.2313, 0.7187], ["O", 0.9621, 0.5531, 0.0789], ["Y", 0.5375, 0.4715, 0.2245], ["Ca", 0.6075, 0.6903, 0.4023], ["O", 0.7604, 0.6883, 0.2718], ["Ca", 0.5128, 0.3433, 0.4782], ["O", 0.1461, 0.3104, 0.3788], ["Ca", 0.9043, 0.877, 0.9355], ["Ca", 0.0194, 0.6045, 0.9046], ["O", 0.8553, 0.2679, 0.4331], ["O", 0.5925, 0.145, 0.7008], ["Y", 0.0596, 0.6058, 0.2101], ["N", 0.4023, 0.4739, 0.0997], ["Ca", 0.7519, 0.4521, 0.9059], ["Ca", 0.731, 0.2422, 0.2628], ["O", 0.5972, 0.358, 0.8923], ["O", 0.3889, 0.268, 0.6201], ["O", 0.7468, 0.8277, 0.0437], ["O", 0.6851, 0.6213, 0.8189], ["Ca", 0.1712, 0.8755, 0.9624], ["Y", 0.4733, 0.1572, 0.2715], ["O", 0.8157, 0.0359, 0.5343], ["Y", 0.4745, 0.0545, 0.8124], ["O", 0.0544, 0.9609, 0.8103], ["O", 0.4239, 0.536, 0.7827], ["O", 0.224, 0.7289, 0.8198], ["N", 0.4899, 0.6581, 0.2749], ["O", 0.3042, 0.9447, 0.6234], ["Y", 0.7409, 0.2105, 0.5916], ["Ca", 0.6799, 0.0216, 0.0792], ["Y", 0.9942, 0.3219, 0.2973], ["O", 0.6314, 0.3818, 0.5996], ["Ca", 0.3715, 0.8224, 0.7409], ["Ca", 0.2534, 0.2579, 0.5107], ["Ca", 0.6647, 0.8434, 0.606], ["N", 0.5713, 0.8889, 0.4635], ["O", 0.4163, 0.3541, 0.3327], ["O", 0.4968, 0.756, 0.0124], ["Y", 0.275, 0.3853, 0.2362], ["O", 0.1581, 0.3975, 0.6368], ["O", 0.9502, 0.7436, 0.7967], ["Ca", 0.6937, 0.1665, 0.8457], ["Ca", 0.5305, 0.5627, 0.9564], ["Ca", 0.1041, 0.7919, 0.6986], ["Ca", 0.2859, 0.5902, 0.9434], ["O", 0.2314, 0.0027, 0.1], ["N", 0.7972, 0.029, 0.2223], ["O", 0.3569, 0.2044, 0.1442], ["Y", 0.3304, 0.6589, 0.2066], ["N", 0.2011, 0.5628, 0.3022], ["O", 0.1718, 0.4799, 0.8851], ["O", 0.3789, 0.2338, 0.8865], ["O", 0.2622, 0.8351, 0.3301], ["O", 0.1357, 0.1331, 0.5948], ["Ca", 0.696, 0.0116, 0.3938], ["Ca", 0.4609, 0.0705, 0.5386], ["Ca", 0.6214, 0.7254, 0.139], ["Ca", 0.9409, 0.1343, 0.8577], ["N", 0.9163, 0.4909, 0.8239], ["O", 0.166, 0.642, 0.5797], ["O", 0.8993, 0.2839, 0.1568], ["O", 0.9972, 0.7633, 0.3131], ["N", 0.9386, 0.5045, 0.3195], ["O", 0.5878, 0.1738, 0.4059], ["Ca", 0.9423, 0.9188, 0.4278], ["Ca", 0.5927, 0.5593, 0.6849], ["O", 0.1989, 0.7142, 0.0932], ["Y", 0.4814, 0.288, 0.0248], ["Ca", 0.7772, 0.4481, 0.4756], ["Y", 0.1827, 0.0598, 0.7514], ["Ca", 0.8619, 0.6686, 0.4307], ["Ca", 0.4432, 0.8804, 0.3376], ["Y", 0.2159, 0.9789, 0.4839], ["Y", 0.8117, 0.5151, 0.1951], ["O", 0.6923, 0.6346, 0.5449], ["O", 0.5425, 0.0607, 0.9592]]}, "run_times": ["r²SCAN and HSE06 on the channel's crystal in our DFT code (4 atoms): 11 s on 16 vCPUs (Intel Xeon).", "melt, quench and vibrations of the glass with PET-MAD, 6 runs (108 atoms): 2,046 to 4,787 s each on 4 vCPUs (AMD EPYC).", "r²SCAN relaxation of the glass in our DFT code, 6 runs (108 atoms): 193 to 735 s each on 16 vCPUs (Intel Xeon).", "levels of the glass in our DFT code, once with HSE06 and twice with dielectric-dependent PBE0, 6 runs (108 atoms): 384 to 557 s each on 16 vCPUs (Intel Xeon).", "melt and quench of the insulator on the channel with PET-MAD, 10 runs (291 atoms): 634 to 2,072 s each on 16 vCPUs (AMD EPYC, Intel Xeon).", "r²SCAN relaxation of the stack in our DFT code, 10 runs (381 atoms): 616 to 2,050 s each on 16 vCPUs (AMD EPYC, Intel Xeon)."]}